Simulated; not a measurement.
{"formula": "Ba3LaRu2O9", "space_group": "P6_3/mmc", "property": "phonon spectrum", "method": {"name": "harmonic phonons by finite displacements in r²SCAN", "program": "Our DFT code for the forces and phonopy 4.13 for the interpolation, with our own scripts for the force constants and sums", "known_error": "In our tests of r²SCAN, 11 of 136 crystals with a measured structure had an imaginary mode, and in 7 crystals whose lowest mode was at 20i to 73i cm⁻¹, VASP's lay within 9 cm⁻¹ of it."}, "notes": ["The force constants are from frozen waves at 6 distinct wavevectors, on a superlattice that is at least 11 Å across.", "Its magnetic state has less symmetry than its space group, as has any distortion that comes with it, which can split modes, and where it makes two kinds of one named point, the softer is listed.", "The LO–TO splitting is from Born charges and ε∞ found by perturbation theory in our DFT code with PBEsol+U, on the crystal as relaxed in PBEsol+U, with a U of 3.5 eV on Ru, so the longitudinal modes and the highest frequency are less sure than the rest.", "The zone's boundary is listed only where a wave doubles the cell.", "The dispersion's lines are in the reciprocal axes of the conventional cell, and run from Γ up to the wave that doubles the primitive cell. A point with * is interpolated, which is least sure for the lowest branches, and can make a real mode imaginary. At ζ = 0 the longitudinal modes have their shift for that direction. The moments make some equivalent directions unlike. Each line is only one of those, and its indices don't say which.", "A negative frequency is an imaginary one.", "The remaining notes are on the crystal's structure and ground state.", "r²SCAN can choose the wrong magnetic order, or give one to a crystal that really has none."], "caution": "Some of these results are doubtful; see the notes after them.", "values": {"has_imaginary_modes": true, "most_imaginary_frequency_cm-1": -45, "most_imaginary_at": "Γ", "highest_frequency_cm-1": 778, "optical_frequencies_at_gamma_cm-1": [-45, 51, 52, 52, 52, 52, 53, 53, 53, 76, 86, 86, 86, 87, 88, 89, 89, 93, 98, 98, 100, 101, 101, 101, 110, 111, 122, 146, 147, 155, 155, 156, 161, 163, 163, 164, 175, 176, 186, 237, 240, 242, 244, 248, 248, 270, 272, 276, 281, 282, 295, 297, 298, 302, 303, 321, 344, 344, 344, 345, 349, 382, 393, 399, 400, 401, 402, 464, 492, 493, 495, 495, 503, 559, 560, 572, 573, 573, 575, 577, 579, 590, 593, 629, 736, 771, 778], "frequencies_at_zone_boundary_cm-1": {"A": [-2, -2, 30, 30, 30, 30, 44, 44, 56, 56, 56, 56, 86, 86, 86, 86, 90, 90, 91, 91, 95, 95, 95, 95, 104, 104, 104, 104, 113, 113, 136, 136, 159, 159, 160, 160, 170, 170, 171, 171, 200, 200, 239, 239, 244, 244, 245, 245, 276, 276, 278, 278, 289, 289, 299, 299, 300, 300, 344, 344, 344, 344, 347, 347, 388, 388, 400, 400, 401, 401, 492, 492, 495, 495, 502, 502, 563, 563, 565, 565, 572, 572, 586, 586, 589, 589, 731, 731, 774, 774], "M": [29, 62, 62, 65, 67, 68, 73, 75, 77, 81, 81, 82, 82, 82, 84, 85, 87, 95, 101, 101, 103, 105, 115, 115, 121, 122, 129, 132, 150, 151, 154, 154, 165, 168, 168, 169, 171, 172, 184, 194, 194, 206, 234, 239, 245, 245, 246, 256, 260, 270, 272, 277, 284, 294, 297, 299, 304, 306, 331, 331, 339, 340, 366, 377, 379, 383, 401, 402, 412, 421, 441, 450, 495, 495, 515, 517, 557, 562, 564, 572, 577, 578, 591, 606, 619, 626, 708, 714, 741, 759], "L": [49, 49, 65, 65, 67, 67, 73, 73, 77, 77, 80, 80, 80, 80, 84, 84, 95, 95, 101, 101, 105, 105, 117, 117, 127, 127, 129, 129, 146, 146, 155, 155, 163, 163, 164, 164, 176, 176, 195, 195, 196, 196, 237, 237, 237, 237, 258, 258, 268, 268, 272, 272, 293, 293, 296, 296, 305, 305, 331, 331, 340, 340, 371, 371, 380, 380, 401, 401, 417, 417, 446, 446, 495, 495, 516, 516, 562, 562, 562, 562, 586, 586, 592, 592, 624, 624, 709, 709, 752, 752]}, "dispersion_cm-1": {"(ζ, 0, 0)": {"ζ = 0": [-45, 0, 0, 0, 51, 52, 52, 52, 52, 53, 53, 53, 76, 86, 86, 86, 87, 88, 89, 90, 93, 98, 98, 101, 101, 101, 110, 111, 121, 122, 146, 147, 155, 155, 156, 162, 163, 164, 169, 176, 186, 221, 237, 240, 242, 244, 248, 248, 271, 276, 281, 281, 282, 295, 297, 298, 302, 303, 321, 343, 344, 344, 348, 349, 382, 393, 399, 400, 401, 402, 464, 493, 493, 495, 503, 515, 559, 560, 571, 573, 573, 575, 579, 590, 593, 629, 691, 736, 771, 778], "ζ = 1/4*": [36, 42, 45, 58, 62, 66, 66, 69, 71, 71, 78, 81, 82, 82, 85, 86, 90, 91, 93, 97, 99, 100, 100, 101, 104, 108, 118, 121, 135, 137, 142, 147, 155, 163, 165, 166, 173, 176, 178, 180, 187, 203, 236, 245, 249, 252, 253, 254, 259, 265, 268, 278, 289, 290, 293, 299, 300, 306, 333, 338, 338, 345, 357, 362, 381, 391, 400, 401, 406, 407, 454, 481, 492, 495, 506, 517, 558, 567, 569, 573, 574, 578, 585, 593, 597, 631, 696, 724, 757, 770], "ζ = 1/2": [29, 62, 62, 65, 67, 68, 74, 75, 78, 81, 81, 82, 82, 83, 84, 85, 87, 95, 101, 101, 103, 105, 115, 115, 121, 122, 129, 132, 150, 151, 154, 155, 162, 167, 169, 169, 171, 172, 184, 193, 195, 206, 233, 239, 244, 245, 247, 256, 259, 270, 273, 277, 282, 296, 296, 301, 304, 309, 330, 330, 340, 341, 365, 378, 380, 383, 400, 401, 413, 422, 442, 450, 494, 494, 514, 516, 558, 563, 565, 573, 577, 578, 593, 605, 621, 624, 707, 713, 741, 759]}, "(ζ, ζ, 0)": {"ζ = 0": [-45, 0, 0, 0, 51, 52, 52, 52, 52, 53, 53, 53, 76, 86, 86, 86, 87, 88, 89, 90, 93, 98, 98, 101, 101, 101, 110, 111, 120, 122, 146, 147, 155, 155, 156, 162, 163, 164, 169, 175, 186, 221, 237, 240, 242, 244, 248, 248, 272, 276, 280, 281, 282, 295, 297, 298, 302, 303, 321, 343, 344, 344, 348, 349, 382, 393, 399, 400, 401, 402, 464, 493, 494, 495, 503, 514, 559, 560, 571, 573, 573, 575, 578, 590, 593, 629, 692, 736, 771, 778], "ζ = 1/3*": [47, 52, 59, 60, 64, 65, 74, 77, 80, 80, 83, 85, 90, 92, 96, 96, 100, 102, 104, 105, 107, 108, 117, 118, 126, 127, 128, 142, 142, 149, 153, 153, 154, 159, 161, 162, 177, 179, 188, 202, 203, 209, 232, 238, 238, 241, 243, 258, 263, 278, 279, 281, 284, 292, 297, 298, 304, 306, 335, 335, 339, 340, 372, 372, 373, 374, 398, 403, 428, 429, 433, 434, 499, 501, 513, 513, 558, 562, 562, 563, 581, 588, 588, 607, 626, 627, 712, 715, 735, 751], "ζ = 1/2": [29, 62, 62, 65, 67, 68, 74, 75, 78, 81, 81, 82, 82, 83, 84, 85, 87, 95, 101, 101, 103, 105, 115, 115, 121, 122, 129, 132, 150, 151, 154, 155, 162, 167, 169, 169, 171, 172, 184, 193, 195, 206, 233, 239, 244, 245, 247, 256, 259, 270, 273, 277, 282, 296, 296, 301, 304, 309, 330, 330, 340, 341, 365, 378, 380, 383, 400, 401, 413, 422, 442, 450, 494, 494, 514, 516, 558, 563, 565, 573, 577, 578, 593, 605, 621, 624, 707, 713, 741, 759]}, "(0, 0, ζ)": {"ζ = 0": [-45, 0, 0, 0, 51, 52, 52, 52, 52, 53, 53, 53, 82, 86, 86, 86, 87, 88, 89, 89, 93, 98, 98, 100, 101, 101, 107, 110, 111, 122, 146, 147, 155, 155, 156, 161, 163, 163, 164, 175, 176, 227, 237, 240, 242, 244, 248, 248, 271, 272, 276, 281, 282, 295, 297, 298, 302, 303, 343, 344, 344, 344, 345, 349, 382, 393, 399, 400, 401, 402, 481, 492, 493, 495, 495, 503, 559, 560, 571, 573, 573, 575, 577, 579, 590, 593, 736, 752, 771, 778], "ζ = 1/4*": [-39, 14, 15, 26, 43, 44, 44, 50, 53, 53, 56, 56, 83, 86, 86, 86, 87, 88, 91, 91, 92, 97, 97, 100, 101, 102, 108, 109, 109, 127, 127, 143, 156, 157, 161, 162, 165, 166, 174, 174, 176, 219, 238, 240, 243, 244, 246, 247, 272, 274, 279, 280, 281, 295, 296, 298, 301, 302, 343, 344, 344, 345, 345, 348, 384, 392, 400, 400, 401, 402, 490, 492, 493, 495, 495, 504, 560, 561, 568, 570, 572, 573, 581, 584, 589, 592, 732, 743, 772, 777], "ζ = 1/2": [-2, -2, 30, 30, 30, 30, 44, 44, 56, 56, 56, 56, 86, 86, 86, 86, 90, 90, 91, 91, 95, 95, 95, 95, 104, 104, 104, 104, 113, 113, 136, 136, 159, 159, 160, 160, 170, 170, 171, 171, 200, 200, 239, 239, 244, 244, 245, 245, 276, 276, 278, 278, 289, 289, 299, 299, 300, 300, 344, 344, 344, 344, 347, 347, 388, 388, 400, 400, 401, 401, 492, 492, 495, 495, 502, 502, 563, 563, 565, 565, 572, 572, 586, 586, 589, 589, 731, 731, 774, 774]}}, "density_of_states": {"bin_width_cm-1": 40, "percent_of_modes": [1, 11, 17, 8, 9, 2, 9, 7, 5, 4, 4, 2, 5, 1, 8, 2, 0, 2, 2, 1], "percent_imaginary": 0.1}, "mean_frequency_cm-1": null, "zero_point_energy_meV_per_atom": null, "vibrational_entropy_J_per_K_mol_atoms": null, "isochoric_heat_capacity_J_per_K_mol_atoms": null}, "structure": {"cell": {"a": 5.959, "c": 15.134}, "sites": [["Ba", "2b", 0, 0, 0.25], ["Ba", "4f", "1/3", "2/3", 0.1121], ["La", "2a", 0, 0, 0], ["Ru", "4f", "1/3", "2/3", 0.6654], ["O", "6h", 0.5102, 0.0204, 0.25], ["O", "12k", 0.1777, 0.3554, 0.5965]], "relaxed_in": "r²SCAN", "starting_structure": "a calculated one from the Materials Project"}, "ground_state": {"method": "r²SCAN", "program": "our DFT code", "energy_above_hull_meV_per_atom": 0, "magnetic_order": "antiferromagnetic"}, "notes_on_the_results": {"notes": ["There are imaginary modes at 2 of the 6 wavevectors that were calculated. The lowest calculated mode is 45i cm⁻¹ at Γ. It has 100% of its kinetic energy on O, and moves the atoms mostly perpendicular to c. O moves furthest. So the crystal would distort at 0 K, unless zero-point motion prevents it. Heat can make such a structure stable, which harmonic phonons can't show.", "The optical frequencies at Γ are without the shift of the longitudinal modes, which takes none above the highest.", "The sums over the modes don't count as values, since they need every mode to be real. With every imaginary mode taken as a real one of the same size, the sums over the zone give a mean frequency of 281 cm⁻¹, a zero-point energy of 52.2 meV per atom, and at 298 K an entropy of 26.6 and a heat capacity of 20.7 J/(K·mol of atoms). The lowest gap in the spectrum runs from 309 to 321 cm⁻¹.", "The forces are those of its calculated antiferromagnetic order at 0 K.", "The remaining notes are on the crystal's structure and ground state.", "Without a U, the gap in r²SCAN of a compound with moments on an open d shell can be several times too narrow.", "The ground state leaves out spin–orbit coupling, which is strong on Ru, and can change or remove the moments, and with them the order and any gap."]}, "run_times": {"this_property": ["Our DFT code, r²SCAN single point, 123 runs (spin-polarised): from 95 s (60 atoms, 64 k-points) to 13 min (120 atoms, 32 k-points) on 16 vCPUs, summing to 9.2 h.", "Our DFT code, PBEsol+U single point, 3 runs (60 atoms, spin-polarised): from 21 s (12 k-points) to 45 s (48 k-points) on 16 vCPUs (AMD EPYC), summing to 1.7 min.", "Our DFT code, PBEsol+U relaxation (60 atoms, 24 k-points, spin-polarised, 7 steps): 48 s on 16 vCPUs (AMD EPYC).", "Our DFT code, PBEsol+U single point with band energies, 2 runs (60 atoms, 48 k-points, spin-polarised): 45 s (bands at 8 k-points) and 1.7 min (bands at 53 k-points) on 16 vCPUs (AMD EPYC).", "Our DFT code, PBEsol+U DFPT permittivity and Born charges with their ground state (60 atoms, 30 k-points, 96-point k-mesh for the field's response in a reduced basis, spin-polarised): 40 min on 32 vCPUs (Intel Xeon).", "phonopy, phonon spectrum and thermal properties from given force constants (30 atoms): 16 s on 4 vCPUs (Intel Xeon).", "phonopy, phonon density of states from given force constants (30 atoms): 2 s on 4 vCPUs (Intel Xeon).", "phonopy, phonon dispersion from given force constants (30 atoms): 2 s on 4 vCPUs (Intel Xeon).", "Together these used 170 vCPU-hours."]}}